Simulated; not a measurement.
{"series": "Core levels after adsorption of SiMe3Cl on the bare (100) faces of group IV", "what_changes": "the crystal", "about": "These values are gathered from the members' own records, and the series may have further members that aren't given here. A pair of members is compared in the methods that have both. The methods disagree on it if two put it in opposite orders, each by more than any stated margin, and it's otherwise too close to tell if one is within that margin. Signs are counted likewise. A percentage is null where the mean size is within the margin. Agreement between methods doesn't show that they're right.", "quantities": [{"quantity": "Si 2p3/2 binding energy from the clean face's vacuum level, in eV", "methods_and_checks": ["Plane-wave PAW DFT in VASP 6.6.1, as the difference of total energies with and without a core hole, corrected on a surface for the hole's periodic images. Each functional takes the same structure, which r²SCAN+rVV10 in our DFT code relaxed, mostly from a learned potential's proposal. Each element's binding energies are tied to one measured line, so the functionals' agreement on their size shows little, and it's their changes between members that test them. The runs have a frozen core, and on our test molecules r²SCAN's 2p shifts of Al, Si, P and S were on average 6 to 7% larger than all-electron PySCF's, by up to 0.6 eV, and some metals' were off by as large a share or more. A small shift whose initial- and final-state parts nearly cancel can be off by a larger one. A member with unlike atoms of an element gives the sort that its note names. Unless the quantity names an element, that atom can be of another element from one member to the next, as the one that binds comes first. Outside metals each face has its own zero, its vacuum level, so a change of binding energy between faces includes that of their potentials, and spectra wouldn't show it as it stands. Members can differ in their site and coverage, and their own records have the known errors."], "members": [{"member": "bare Si(100), with buckled dimers (p(2×2))", "note": "2p3/2 of Si in SiMe3Cl, bonded to 3 C and Cl; its own record has a doubt; its sort is unchecked against measurements. Its energy was slow to settle, probably as electrons drifted into a level that the hole pulls down, so every functional's value may include some or all of that transfer.", "HSE06": 107.02, "PBEsol": 106.82}, {"member": "bare Si₀.₅Ge₀.₅(100), with buckled dimers (p(2×2))", "note": "2p3/2 of Si in SiMe3Cl, bonded to 3 C and Cl; its sort is unchecked against measurements", "r²SCAN": 106.78, "HSE06": 106.81, "PBEsol": 106.63}]}, {"quantity": "shift from free SiMe3Cl's Si bonded to 3 C and Cl, in eV", "methods_and_checks": ["Plane-wave PAW DFT in VASP 6.6.1, as the difference of total energies with and without a core hole, corrected on a surface for the hole's periodic images. Each functional takes the same structure, which r²SCAN+rVV10 in our DFT code relaxed, mostly from a learned potential's proposal. Each element's binding energies are tied to one measured line, so the functionals' agreement on their size shows little, and it's their changes between members that test them. The runs have a frozen core, and on our test molecules r²SCAN's 2p shifts of Al, Si, P and S were on average 6 to 7% larger than all-electron PySCF's, by up to 0.6 eV, and some metals' were off by as large a share or more. A small shift whose initial- and final-state parts nearly cancel can be off by a larger one. A member with unlike atoms of an element gives the sort that its note names. Unless the quantity names an element, that atom can be of another element from one member to the next, as the one that binds comes first. Outside metals each face has its own zero, its vacuum level, so a change of binding energy between faces includes that of their potentials, and spectra wouldn't show it as it stands. Members can differ in their site and coverage, and their own records have the known errors."], "members": [{"member": "bare Si(100), with buckled dimers (p(2×2))", "note": "2p3/2 of Si in SiMe3Cl, bonded to 3 C and Cl; counted from free SiMe3Cl's Si bonded to 3 C and Cl; its own record has a doubt; its sort is unchecked against measurements. Its energy was slow to settle, probably as electrons drifted into a level that the hole pulls down, so every functional's value may include some or all of that transfer.", "HSE06": 0.07, "PBEsol": -0.07}, {"member": "bare Si₀.₅Ge₀.₅(100), with buckled dimers (p(2×2))", "note": "2p3/2 of Si in SiMe3Cl, bonded to 3 C and Cl; counted from free SiMe3Cl's Si bonded to 3 C and Cl; its sort is unchecked against measurements", "r²SCAN": -0.13, "HSE06": -0.14, "PBEsol": -0.26}]}, {"quantity": "Cl 2p3/2 binding energy from the clean face's vacuum level, in eV", "methods_and_checks": ["Plane-wave PAW DFT in VASP 6.6.1, as the difference of total energies with and without a core hole, corrected on a surface for the hole's periodic images. Each functional takes the same structure, which r²SCAN+rVV10 in our DFT code relaxed, mostly from a learned potential's proposal. Each element's binding energies are tied to one measured line, so the functionals' agreement on their size shows little, and it's their changes between members that test them. The runs have a frozen core, and on our test molecules r²SCAN's 2p shifts of Al, Si, P and S were on average 6 to 7% larger than all-electron PySCF's, by up to 0.6 eV, and some metals' were off by as large a share or more. A small shift whose initial- and final-state parts nearly cancel can be off by a larger one. A member with unlike atoms of an element gives the sort that its note names. Unless the quantity names an element, that atom can be of another element from one member to the next, as the one that binds comes first. Outside metals each face has its own zero, its vacuum level, so a change of binding energy between faces includes that of their potentials, and spectra wouldn't show it as it stands. Members can differ in their site and coverage, and their own records have the known errors."], "members": [{"member": "bare Si(100), with buckled dimers (p(2×2))", "note": "2p3/2 of Cl in SiMe3Cl, bonded to Si, and to Si of the surface; its sort is unchecked against measurements", "r²SCAN": 205.5, "HSE06": 205.47, "PBEsol": 205.37}, {"member": "bare Si₀.₅Ge₀.₅(100), with buckled dimers (p(2×2))", "note": "2p3/2 of Cl in SiMe3Cl, bonded to Si, and to Si of the surface; its sort is unchecked against measurements", "r²SCAN": 205.22, "HSE06": 205.18, "PBEsol": 205.09}], "agreement": {"margin": 0.1, "all methods": {"on_each_member's_sign": {"agree": 2, "disagree": 0}, "on_each_pair's_order": {"agree": 1, "disagree": 0}}, "HSE06 against r²SCAN": {"on_each_member's_sign": {"agree": 2, "disagree": 0}, "on_each_pair's_order": {"agree": 1, "disagree": 0}, "mean_difference": -0.035, "mean_absolute_difference_as_percent_of_the_mean_size": 0.0, "mean_absolute_difference_in_changes_between_members_as_percent_of_their_mean_size": 3.6}, "PBEsol against r²SCAN": {"on_each_member's_sign": {"agree": 2, "disagree": 0}, "on_each_pair's_order": {"agree": 1, "disagree": 0}, "mean_difference": -0.13, "mean_absolute_difference_as_percent_of_the_mean_size": 0.1, "mean_absolute_difference_in_changes_between_members_as_percent_of_their_mean_size": 0.0}}}, {"quantity": "shift from free SiMe3Cl's Cl bonded to Si, in eV", "methods_and_checks": ["Plane-wave PAW DFT in VASP 6.6.1, as the difference of total energies with and without a core hole, corrected on a surface for the hole's periodic images. Each functional takes the same structure, which r²SCAN+rVV10 in our DFT code relaxed, mostly from a learned potential's proposal. Each element's binding energies are tied to one measured line, so the functionals' agreement on their size shows little, and it's their changes between members that test them. The runs have a frozen core, and on our test molecules r²SCAN's 2p shifts of Al, Si, P and S were on average 6 to 7% larger than all-electron PySCF's, by up to 0.6 eV, and some metals' were off by as large a share or more. A small shift whose initial- and final-state parts nearly cancel can be off by a larger one. A member with unlike atoms of an element gives the sort that its note names. Unless the quantity names an element, that atom can be of another element from one member to the next, as the one that binds comes first. Outside metals each face has its own zero, its vacuum level, so a change of binding energy between faces includes that of their potentials, and spectra wouldn't show it as it stands. Members can differ in their site and coverage, and their own records have the known errors."], "members": [{"member": "bare Si(100), with buckled dimers (p(2×2))", "note": "2p3/2 of Cl in SiMe3Cl, bonded to Si, and to Si of the surface; counted from free SiMe3Cl's Cl bonded to Si; its sort is unchecked against measurements", "r²SCAN": 0.18, "HSE06": 0.17}, {"member": "bare Si₀.₅Ge₀.₅(100), with buckled dimers (p(2×2))", "note": "2p3/2 of Cl in SiMe3Cl, bonded to Si, and to Si of the surface; counted from free SiMe3Cl's Cl bonded to Si; its sort is unchecked against measurements", "r²SCAN": -0.1, "HSE06": -0.12, "PBEsol": -0.23}]}, {"quantity": "C 1s binding energy from the clean face's vacuum level, in eV", "methods_and_checks": ["Plane-wave PAW DFT in VASP 6.6.1, as the difference of total energies with and without a core hole, corrected on a surface for the hole's periodic images. Each functional takes the same structure, which r²SCAN+rVV10 in our DFT code relaxed, mostly from a learned potential's proposal. Each element's binding energies are tied to one measured line, so the functionals' agreement on their size shows little, and it's their changes between members that test them. The runs have a frozen core, and on our test molecules r²SCAN's 2p shifts of Al, Si, P and S were on average 6 to 7% larger than all-electron PySCF's, by up to 0.6 eV, and some metals' were off by as large a share or more. A small shift whose initial- and final-state parts nearly cancel can be off by a larger one. A member with unlike atoms of an element gives the sort that its note names. Unless the quantity names an element, that atom can be of another element from one member to the next, as the one that binds comes first. Outside metals each face has its own zero, its vacuum level, so a change of binding energy between faces includes that of their potentials, and spectra wouldn't show it as it stands. Members can differ in their site and coverage, and their own records have the known errors."], "members": [{"member": "bare Si(100), with buckled dimers (p(2×2))", "note": "1s of C in SiMe3Cl, bonded to 3 H and Si; its sort is unchecked against measurements", "r²SCAN": 289.87, "HSE06": 289.87, "PBEsol": 289.83}, {"member": "bare Si₀.₅Ge₀.₅(100), with buckled dimers (p(2×2))", "note": "1s of C in SiMe3Cl, bonded to 3 H and Si; its sort is unchecked against measurements", "r²SCAN": 289.72, "HSE06": 289.71, "PBEsol": 289.67}], "agreement": {"margin": 0.1, "all methods": {"on_each_member's_sign": {"agree": 2, "disagree": 0}, "on_each_pair's_order": {"agree": 1, "disagree": 0}}, "HSE06 against r²SCAN": {"on_each_member's_sign": {"agree": 2, "disagree": 0}, "on_each_pair's_order": {"agree": 1, "disagree": 0}, "mean_difference": -0.005, "mean_absolute_difference_as_percent_of_the_mean_size": 0.0, "mean_absolute_difference_in_changes_between_members_as_percent_of_their_mean_size": 6.7}, "PBEsol against r²SCAN": {"on_each_member's_sign": {"agree": 2, "disagree": 0}, "on_each_pair's_order": {"agree": 1, "disagree": 0}, "mean_difference": -0.045, "mean_absolute_difference_as_percent_of_the_mean_size": 0.0, "mean_absolute_difference_in_changes_between_members_as_percent_of_their_mean_size": 6.7}}}, {"quantity": "shift from free SiMe3Cl's C bonded to 3 H and Si, in eV", "methods_and_checks": ["Plane-wave PAW DFT in VASP 6.6.1, as the difference of total energies with and without a core hole, corrected on a surface for the hole's periodic images. Each functional takes the same structure, which r²SCAN+rVV10 in our DFT code relaxed, mostly from a learned potential's proposal. Each element's binding energies are tied to one measured line, so the functionals' agreement on their size shows little, and it's their changes between members that test them. The runs have a frozen core, and on our test molecules r²SCAN's 2p shifts of Al, Si, P and S were on average 6 to 7% larger than all-electron PySCF's, by up to 0.6 eV, and some metals' were off by as large a share or more. A small shift whose initial- and final-state parts nearly cancel can be off by a larger one. A member with unlike atoms of an element gives the sort that its note names. Unless the quantity names an element, that atom can be of another element from one member to the next, as the one that binds comes first. Outside metals each face has its own zero, its vacuum level, so a change of binding energy between faces includes that of their potentials, and spectra wouldn't show it as it stands. Members can differ in their site and coverage, and their own records have the known errors."], "members": [{"member": "bare Si(100), with buckled dimers (p(2×2))", "note": "1s of C in SiMe3Cl, bonded to 3 H and Si; counted from free SiMe3Cl's C bonded to 3 H and Si; its sort is unchecked against measurements", "r²SCAN": -0.28, "HSE06": -0.3, "PBEsol": -0.36}, {"member": "bare Si₀.₅Ge₀.₅(100), with buckled dimers (p(2×2))", "note": "1s of C in SiMe3Cl, bonded to 3 H and Si; counted from free SiMe3Cl's C bonded to 3 H and Si; its sort is unchecked against measurements", "r²SCAN": -0.43, "HSE06": -0.46, "PBEsol": -0.52}], "agreement": {"margin": 0.1, "all methods": {"on_each_member's_sign": {"agree": 2, "disagree": 0}, "on_each_pair's_order": {"agree": 1, "disagree": 0}}, "HSE06 against r²SCAN": {"on_each_member's_sign": {"agree": 2, "disagree": 0}, "on_each_pair's_order": {"agree": 1, "disagree": 0}, "mean_difference": -0.025, "mean_absolute_difference_as_percent_of_the_mean_size": 7.0, "mean_absolute_difference_in_changes_between_members_as_percent_of_their_mean_size": 6.7}, "PBEsol against r²SCAN": {"on_each_member's_sign": {"agree": 2, "disagree": 0}, "on_each_pair's_order": {"agree": 1, "disagree": 0}, "mean_difference": -0.085, "mean_absolute_difference_as_percent_of_the_mean_size": 23.9, "mean_absolute_difference_in_changes_between_members_as_percent_of_their_mean_size": 6.7}}}, {"quantity": "shift from the substrate's own line, of a surface atom that the species has changed, in eV", "methods_and_checks": ["Plane-wave PAW DFT in VASP 6.6.1, as the difference of total energies with and without a core hole, corrected on a surface for the hole's periodic images. Each functional takes the same structure, which r²SCAN+rVV10 in our DFT code relaxed, mostly from a learned potential's proposal. Each element's binding energies are tied to one measured line, so the functionals' agreement on their size shows little, and it's their changes between members that test them. The runs have a frozen core, and on our test molecules r²SCAN's 2p shifts of Al, Si, P and S were on average 6 to 7% larger than all-electron PySCF's, by up to 0.6 eV, and some metals' were off by as large a share or more. A small shift whose initial- and final-state parts nearly cancel can be off by a larger one. A member with unlike atoms of an element gives the sort that its note names. Unless the quantity names an element, that atom can be of another element from one member to the next, as the one that binds comes first. Outside metals each face has its own zero, its vacuum level, so a change of binding energy between faces includes that of their potentials, and spectra wouldn't show it as it stands. Members can differ in their site and coverage, and their own records have the known errors."], "members": [{"member": "bare Si(100), with buckled dimers (p(2×2))", "note": "2p3/2 of surface Si bonded to 3 Si, and to Cl of the species; its sort is unchecked against measurements", "r²SCAN": 0.81, "HSE06": 0.91, "PBEsol": 0.74}, {"member": "bare Si₀.₅Ge₀.₅(100), with buckled dimers (p(2×2))", "note": "2p3/2 of surface Si bonded to Si and 2 Ge, and to Cl of the species; its sort is unchecked against measurements", "r²SCAN": 0.69, "HSE06": 0.81, "PBEsol": 0.62}], "agreement": {"margin": 0.1, "all methods": {"on_each_member's_sign": {"agree": 2, "disagree": 0}, "on_each_pair's_order": {"agree": 0, "disagree": 0, "too_close_to_tell": 1}}, "HSE06 against r²SCAN": {"on_each_member's_sign": {"agree": 2, "disagree": 0}, "on_each_pair's_order": {"agree": 0, "disagree": 0, "too_close_to_tell": 1}, "mean_difference": 0.11, "mean_absolute_difference_as_percent_of_the_mean_size": 14.7, "mean_absolute_difference_in_changes_between_members_as_percent_of_their_mean_size": 16.7}, "PBEsol against r²SCAN": {"on_each_member's_sign": {"agree": 2, "disagree": 0}, "on_each_pair's_order": {"agree": 1, "disagree": 0}, "mean_difference": -0.07, "mean_absolute_difference_as_percent_of_the_mean_size": 9.3, "mean_absolute_difference_in_changes_between_members_as_percent_of_their_mean_size": 0.0}}}]}